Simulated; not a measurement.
{"step": "CH3CH2CH3* → CH3CH2CH2* + H*", "face": "CsCl-type RuSi(110)", "about": "Part of a network of reactions for the thermal atomic layer deposition of RuSi on itself. The slab was cut from the crystal at rev-vdW-DF2's lattice (a = 2.931 Å), and is 6.3 Å thick, with its lowest 50% of atoms held and Ru and Si outermost. In rev-vdW-DF2 it had the lowest surface energy of 8 endings of 5 low-index faces that aren't polar, each in its smallest cell, at chemical potentials midway between those of the film's equilibria with its two neighbouring solids. In rev-vdW-DF2's tests of this slab with Cl, CO and an adatom, a finer k-mesh than the energies' moved an energy of adsorption by up to 0.03 eV (1.5%), a wider cell (where the site was the same) by 0.02 eV (1.1%), and more held layers by 0.04 eV (2.2%), where the percentages are of those energies' mean size. The film is taken to be this form of the crystal, though it may grow in another, or be amorphous.", "method": "Plane-wave PAW DFT in our DFT code. rev-vdW-DF2 made the structures and vibrations, from starts that learned potentials proposed, and r²SCAN+rVV10, optB88-vdW and RPBE are single points on those structures. optB88-vdW is close kin to rev-vdW-DF2, so their agreement shows little, and RPBE has no dispersion, so it binds large fragments too weakly. A star marks what is adsorbed. Each fragment is alone in its cell on a clean face, where a film that grows is crowded and rough. Energies are electronic, with no zero-point energy unless they say so. The slab is Ru32Si32, with its lowest 32 atoms held, in a cell of 0.97 nm² by 25 Å, with a dipole correction. Its k-mesh is 2×2 shifted for structures and 3×3 for energies, which are extrapolated from a Gaussian smearing of 0.2 eV. Each energy had a search for lower electronic states. rev-vdW-DF2's also tested for a magnet, and the other methods have spin only where it found one. Wavenumbers are with the slab held still, so by the reduced mass the stretch of a bond to one of its atoms is too low, by up to about half where that atom is much the lighter. Reactants and products are each at their lowest found, and apart, from runs that aren't among those timed here. Free molecules and solids were relaxed in rev-vdW-DF2 too, in cells and meshes of their own, and each method has one cutoff for them and the slab. Atoms count as bonded within 1.22 times the sum of their covalent radii plus 0.1 Å, and hollows of different stacking aren't told apart.", "search": "The learned potential PET-MAD began 18 scans and 40 guesses with the bonds half made, and refined the lowest, which it also tried at 24 other places. Another learned potential climbed from 32 copies of the lowest tops. DFT tried 4 of the lowest paths, and a lower one may exist. Moves between sites and conformers are taken to be faster than the step. One calculator jumped between all these structures, which is the likely cause of any warning on its trajectory's energy.", "known_errors": ["Against 15 barriers of small molecules on Ru, Rh, Ir and NiAl, derived from measurements (three are those of functionals that match molecular beams, one of them RPBE), the mean absolute error was 0.41 eV (46% of the mean size) in rev-vdW-DF2, 0.50 (55%) in r²SCAN+rVV10, 0.35 (39%) in optB88-vdW and 0.16 (18%) in RPBE. On average rev-vdW-DF2 put the 7 from the gas 0.56 eV (77%) too low, the 5 splittings on the surface 0.29 eV (31%) too low and the 3 recombinations 0.28 eV (22%) too high. In rev-vdW-DF2, 29 differences between them of over 0.2 eV (0.87 on average) were 58% off, and 86% had the right sign. So rev-vdW-DF2 missed our pass mark (0.2 eV and 25%, with differences under 50% off and 85% right in sign). RPBE met it. Trends between faces are barely tested. No measured case had a halogen, a precursor or a large ligand, or was on Mo or a silicide.", "A random 162 steps were searched again on PET-MAD alone, about three times as hard and from another seed. In rev-vdW-DF2 its top was over 0.1 eV lower (about 14% of a typical barrier) in 24, and that much higher in 11. Only 10 of the lower ones were converged saddles that lead to the products, and those were at most 0.5 eV lower.", "As a test of the program alone, VASP made r²SCAN+rVV10 single points on the same structures for 1099 steps of smaller fragments without spin. Its barriers differed from our DFT code's by a mean 0.004 eV (0.6% of their mean size), and by at most 0.03."], "outcome": "The top is a saddle that was converged on DFT's forces, with a negative curvature along its mode. DFT relaxations from its two sides gave the structures before and after it. Those could stop at 0.05 eV/Å, so either may be a shelf and no true minimum.", "top_above_the_reactants_eV": {"rev-vdW-DF2": 1.05, "r²SCAN+rVV10": 1.07, "optB88-vdW": 1.16, "RPBE": 1.38, "range": "0.33 eV, 28% of their mean size (0.11 eV without RPBE)"}, "top_above_the_free_molecule_eV": {"rev-vdW-DF2": 0.68, "r²SCAN+rVV10": 0.64, "optB88-vdW": 0.73, "RPBE": 1.59, "range": "0.95 eV, 104% of their mean size (0.09 eV without RPBE)", "signs": "agree"}, "reaction_energy_eV": {"rev-vdW-DF2": 0.55, "r²SCAN+rVV10": 0.56, "optB88-vdW": 0.62, "RPBE": 0.92, "range": "0.37 eV, 56% of their mean size (0.07 eV without RPBE)", "signs": "agree"}, "rates": {"about": "By transition-state theory, at kT/h over the highest in free energy of the top and the two sides, with no tunnelling, diffusion or count of equivalent paths. Where two fragments meet, a constant is per site, and is to be multiplied by both coverages. The adsorbate's atoms vibrate harmonically on a rigid slab, with imaginary modes and those under 50 cm⁻¹ raised to that, which understates the entropy of what is loosely bound.", "°C": [200, 300, 400], "forward": {"rev-vdW-DF2_zero_point_change_to_the_top_eV": -0.13, "rev-vdW-DF2_prefactor_over_the_top_at_300_°C_per_s": "3.5e+11", "log10_rate_constant_per_s": {"rev-vdW-DF2": [1.7, 3.4, 4.7], "r²SCAN+rVV10": [1.4, 3.2, 4.5], "optB88-vdW": [0.6, 2.5, 3.9], "RPBE": [-1.8, 0.5, 2.2], "range": [3.5, 2.9, 2.5], "range_without_RPBE": [1.1, 0.9, 0.8]}}, "backward": {"rev-vdW-DF2_zero_point_change_to_the_top_eV": 0.01, "rev-vdW-DF2_prefactor_over_the_top_at_300_°C_per_s": "6.2e+12", "log10_rate_constant_per_s": {"rev-vdW-DF2": [7.4, 8.3, 9.0], "r²SCAN+rVV10": [7.2, 8.2, 8.9], "optB88-vdW": [7.0, 8.1, 8.8], "RPBE": [7.9, 8.8, 9.4], "range": [0.9, 0.7, 0.6], "range_without_RPBE": [0.4, 0.2, 0.2]}}, "from_the_gas": {"about": "Of an ideal gas that is trapped at every collision, and then either leaves or takes this step, on 15 sites a nm².", "collisions_per_site_and_s_at_10_Pa": [12000.0, 11000.0, 10000.0], "log10_chance_per_collision": {"rev-vdW-DF2": [-9.9, -8.8, -7.9], "r²SCAN+rVV10": [-9.5, -8.4, -7.6], "optB88-vdW": [-10.5, -9.2, -8.3], "RPBE": [-19.6, -16.8, -14.7], "range": [10.1, 8.4, 7.1], "range_without_RPBE": [1.0, 0.8, 0.7]}}}, "in_rev-vdW-DF2": {"apart": {"CH3CH2CH3*": "no bond to the slab", "CH3CH2CH2*": "C to 1 Ru", "H*": "H to 1 Ru"}, "along_the_path": {"before": {"eV_against_the_top_on_the_structures_mesh": -0.98, "parting_C1–H3_Å": 1.12, "bonded": "no bond to the slab"}, "top": {"eV_against_the_top_on_the_structures_mesh": 0.0, "parting_C1–H3_Å": 1.76, "bonded": "C to 1 Ru; H to 1 Ru"}, "after": {"eV_against_the_top_on_the_structures_mesh": -0.06, "parting_C1–H3_Å": 2.2, "bonded": "C to 1 Ru; H to 1 Ru and 1 Si"}}, "at_the_top": {"bonds_to_the_slab_Å": {"C1–Ru(s)": [2.31], "H3–Ru(s)": [1.65]}, "own_bonds_Å": {"C1–C5": 1.52, "C5–C8": 1.52}, "bader_charge_e": -0.21, "bader_charges_e": {"C1": -0.14, "C5": 0.06, "C8": 0.02}, "work_function_eV": {"clean": 5.14, "with_it": 4.55}, "d_band_centre_of_the_bonded_atoms_when_clean_eV": -1.33, "largest_move_of_a_slab_atom_Å": 0.19, "wavenumbers_cm-1": "565i 59 77 112 160 208 269 353 409 458 717 789 859 967 996 1058 1119 1175 1236 1311 1341 1387 1414 1417 1431 1853 2732 2884 2924 2952 2958 3011 3012", "structure_Å": "C1 0.00 0.00 2.34; H2 0.01 1.10 2.39; H3 0.43 -1.31 1.23; H4 0.96 -0.33 2.77; C5 -1.17 -0.58 3.12; H6 -2.12 -0.14 2.76; H7 -1.06 -0.23 4.16; C8 -1.27 -2.10 3.14; H9 -0.32 -2.57 3.41; H10 -1.56 -2.49 2.14; H11 -2.05 -2.45 3.84; Ru(s) -0.02 -0.26 0.04"}}, "notes": ["In RPBE the reactant lies above the free molecule at this structure, so that method's rates here mean little.", "No barrier was sought between the gas and its adsorbed state."], "run_times": ["a search for a fragment's poses with the learned potential PET-MAD (75 atoms): 397 s on 16 vCPUs (Intel Xeon).", "a search for a step's saddles with the learned potential PET-MAD (75 atoms): 352 s on 16 vCPUs (AMD EPYC).", "rev-vdW-DF2 search for a saddle and its ends in our DFT code, with the learned potential PET-MAD choosing the steps, 2 runs (75 atoms): 324 to 1,000 s each on 16 vCPUs (AMD EPYC).", "rev-vdW-DF2 relaxation of a slab in our DFT code (64 atoms): 22 s on 16 vCPUs (AMD EPYC).", "rev-vdW-DF2 single point on a slab in our DFT code, with a search for lower electronic states, 3 runs (64 to 75 atoms): 13 to 172 s each on 16 vCPUs (AMD EPYC).", "r²SCAN+rVV10 single point on a slab in our DFT code, with a search for lower electronic states, 2 runs (64 to 75 atoms): 79 to 299 s each on 16 vCPUs (AMD EPYC, Intel Xeon).", "optB88-vdW single point on a slab in our DFT code, with a search for lower electronic states, 2 runs (64 to 75 atoms): 22 to 101 s each on 16 vCPUs (AMD EPYC, Intel Xeon).", "RPBE single point on a slab in our DFT code, with a search for lower electronic states, 2 runs (64 to 75 atoms): 19 to 33 s each on 16 vCPUs (AMD EPYC).", "searches for saddles and their ends with a learned potential, and not DFT (75 atoms): 11 s on one shared H100.", "rev-vdW-DF2 force constants of an adsorbate by finite differences in our DFT code, 2 runs (75 atoms): 694 to 1,377 s each on 16 vCPUs (Intel Xeon)."]}